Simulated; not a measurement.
{"series": "A free film of rutile (P4₂/mnm) TiO2 with (101) faces, 6 layers of cations thick, in a 2×1 cell, at its crystal's own lattice, with n × (NH3 taken up) on each face of the cell", "what_changes": "the number n", "about": "These values are gathered from the members' own records, and the series may have further members that aren't given here. A pair of members is compared in the methods that have both. The methods disagree on it if two put it in opposite orders, each by more than any stated margin, and it's otherwise too close to tell if one is within that margin. Signs are counted likewise. A percentage is null where the mean size is within the margin. Agreement between methods doesn't show that they're right.", "quantities": [{"quantity": "the mean surface energy of its two faces, against free NH3 at 0 K, in J/m²", "methods_and_checks": ["Single points, in VASP unless another code is named, on r²SCAN+rVV10 structures that the learned potential PET-MAD searched, at 0 K with static nuclei. One-shot HSE06 is HSE06's energy and levels on r²SCAN+rVV10's orbitals, without self-consistency. r²SCAN+rVV10's adsorption energies of water, with no vibrations, against 10 heats measured on oxides' powders: 39% off on average (our mark is 25%), and 10 are too large in size; the changes between them are 59% off (mark 50%), and 26 of 33 go the right way. This missed our marks. r²SCAN+rVV10's adsorption energies of water and ammonia, with no vibrations, against 6 from thermal desorption off single faces of TiO2 and MgO: 24% off on average (our mark is 25%), and 5 are too large in size; the changes between them are 40% off (mark 50%), and 6 of 6 go the right way. This met our marks. r²SCAN+rVV10's surface energies with water, against 7 measured on powders: 62% off on average (our mark is 25%), and 0 are too large in size; the changes between them are 92% off (mark 50%), and 13 of 17 go the right way. This missed our marks. A search with twice the effort, from another seed, found a lower form, by over 0.02 J/m², in 3 of 34 films with an ending or moved ions that keep their phase. The largest gain was 0.09 J/m², or 8% of their mean surface energy. The records give the forms so found, but a film with no such start may have missed as much."], "members": [{"member": "n = 1", "r²SCAN+rVV10": 0.975, "r²SCAN": 0.801, "PBEsol": 0.692, "LDA": 0.813, "one-shot HSE06": 0.711}, {"member": "n = 2", "r²SCAN+rVV10": 0.535, "r²SCAN": 0.418, "PBEsol": 0.307, "LDA": 0.302, "one-shot HSE06": 0.377}], "agreement": {"margin": 0.02, "all methods": {"on_each_member's_sign": {"agree": 2, "disagree": 0}, "on_each_pair's_order": {"agree": 1, "disagree": 0}}, "r²SCAN against r²SCAN+rVV10": {"on_each_member's_sign": {"agree": 2, "disagree": 0}, "on_each_pair's_order": {"agree": 1, "disagree": 0}, "mean_difference": -0.145, "mean_absolute_difference_as_percent_of_the_mean_size": 19.3, "mean_absolute_difference_in_changes_between_members_as_percent_of_their_mean_size": 13.0}, "PBEsol against r²SCAN+rVV10": {"on_each_member's_sign": {"agree": 2, "disagree": 0}, "on_each_pair's_order": {"agree": 1, "disagree": 0}, "mean_difference": -0.256, "mean_absolute_difference_as_percent_of_the_mean_size": 33.8, "mean_absolute_difference_in_changes_between_members_as_percent_of_their_mean_size": 12.5}, "LDA against r²SCAN+rVV10": {"on_each_member's_sign": {"agree": 2, "disagree": 0}, "on_each_pair's_order": {"agree": 1, "disagree": 0}, "mean_difference": -0.198, "mean_absolute_difference_as_percent_of_the_mean_size": 26.2, "mean_absolute_difference_in_changes_between_members_as_percent_of_their_mean_size": 16.1}, "one-shot HSE06 against r²SCAN+rVV10": {"on_each_member's_sign": {"agree": 2, "disagree": 0}, "on_each_pair's_order": {"agree": 1, "disagree": 0}, "mean_difference": -0.211, "mean_absolute_difference_as_percent_of_the_mean_size": 27.9, "mean_absolute_difference_in_changes_between_members_as_percent_of_their_mean_size": 24.1}}}, {"quantity": "the film's energy over the compound's usual crystal, against free NH3 at 0 K, in meV per cation", "methods_and_checks": ["Single points, in VASP unless another code is named, on r²SCAN+rVV10 structures that the learned potential PET-MAD searched, at 0 K with static nuclei. One-shot HSE06 is HSE06's energy and levels on r²SCAN+rVV10's orbitals, without self-consistency. r²SCAN+rVV10's adsorption energies of water, with no vibrations, against 10 heats measured on oxides' powders: 39% off on average (our mark is 25%), and 10 are too large in size; the changes between them are 59% off (mark 50%), and 26 of 33 go the right way. This missed our marks. r²SCAN+rVV10's adsorption energies of water and ammonia, with no vibrations, against 6 from thermal desorption off single faces of TiO2 and MgO: 24% off on average (our mark is 25%), and 5 are too large in size; the changes between them are 40% off (mark 50%), and 6 of 6 go the right way. This met our marks. r²SCAN+rVV10's surface energies with water, against 7 measured on powders: 62% off on average (our mark is 25%), and 0 are too large in size; the changes between them are 92% off (mark 50%), and 13 of 17 go the right way. This missed our marks. A search with twice the effort, from another seed, found a lower form, by over 0.02 J/m², in 3 of 34 films with an ending or moved ions that keep their phase. The largest gain was 0.09 J/m², or 8% of their mean surface energy. The records give the forms so found, but a film with no such start may have missed as much."], "members": [{"member": "n = 1", "r²SCAN+rVV10": 253.4, "r²SCAN": 208.2, "PBEsol": 179.9, "LDA": 211.3, "one-shot HSE06": 184.9}, {"member": "n = 2", "r²SCAN+rVV10": 139.0, "r²SCAN": 108.6, "PBEsol": 79.7, "LDA": 78.5, "one-shot HSE06": 98.0}], "agreement": {"margin": 3.0, "all methods": {"on_each_member's_sign": {"agree": 2, "disagree": 0}, "on_each_pair's_order": {"agree": 1, "disagree": 0}}, "r²SCAN against r²SCAN+rVV10": {"on_each_member's_sign": {"agree": 2, "disagree": 0}, "on_each_pair's_order": {"agree": 1, "disagree": 0}, "mean_difference": -37.8, "mean_absolute_difference_as_percent_of_the_mean_size": 19.3, "mean_absolute_difference_in_changes_between_members_as_percent_of_their_mean_size": 12.9}, "PBEsol against r²SCAN+rVV10": {"on_each_member's_sign": {"agree": 2, "disagree": 0}, "on_each_pair's_order": {"agree": 1, "disagree": 0}, "mean_difference": -66.4, "mean_absolute_difference_as_percent_of_the_mean_size": 33.8, "mean_absolute_difference_in_changes_between_members_as_percent_of_their_mean_size": 12.4}, "LDA against r²SCAN+rVV10": {"on_each_member's_sign": {"agree": 2, "disagree": 0}, "on_each_pair's_order": {"agree": 1, "disagree": 0}, "mean_difference": -51.3, "mean_absolute_difference_as_percent_of_the_mean_size": 26.1, "mean_absolute_difference_in_changes_between_members_as_percent_of_their_mean_size": 16.1}, "one-shot HSE06 against r²SCAN+rVV10": {"on_each_member's_sign": {"agree": 2, "disagree": 0}, "on_each_pair's_order": {"agree": 1, "disagree": 0}, "mean_difference": -54.8, "mean_absolute_difference_as_percent_of_the_mean_size": 27.9, "mean_absolute_difference_in_changes_between_members_as_percent_of_their_mean_size": 24.0}}}, {"quantity": "the film's gap, in eV", "methods_and_checks": ["Single points, in VASP unless another code is named, on r²SCAN+rVV10 structures that the learned potential PET-MAD searched, at 0 K with static nuclei. One-shot HSE06 is HSE06's energy and levels on r²SCAN+rVV10's orbitals, without self-consistency. The crystals' ionisation energies in HSE06, one-shot or self-consistent, against 9 from photoemission on oxides and GaN: 7% off on average (our mark is 10%), and 3 are too large in size; the changes between them are 71% off (mark 50%), and 24 of 27 go the right way. This missed our marks. A search with twice the effort, from another seed, found a lower form, by over 0.02 J/m², in 3 of 34 films with an ending or moved ions that keep their phase. The largest gain was 0.09 J/m², or 8% of their mean surface energy. The records give the forms so found, but a film with no such start may have missed as much. With hydrogen on the faces, the levels depend on which of several nearly tied arrangements is lowest. In 33 of our first 94 watered films with several forms, those within 0.1 eV of each other differed by over 0.5 eV in the vacuum's step, and by up to 1.9 eV, or 30% of an ionisation energy. One-shot gaps are wider than self-consistent ones by 10% in TiO2, 32% in CeO2, and within 5% of them in our other compounds that had both."], "members": [{"member": "n = 1", "r²SCAN+rVV10": 2.42, "one-shot HSE06": 4.02}, {"member": "n = 2", "r²SCAN+rVV10": 2.44, "one-shot HSE06": 4.04}], "agreement": {"margin": 0.05, "one-shot HSE06 against r²SCAN+rVV10": {"on_each_member's_sign": {"agree": 2, "disagree": 0}, "on_each_pair's_order": {"agree": 0, "disagree": 0, "too_close_to_tell": 1}, "mean_difference": 1.6, "mean_absolute_difference_as_percent_of_the_mean_size": 65.8, "mean_absolute_difference_in_changes_between_members_as_percent_of_their_mean_size": null}}}, {"quantity": "the crystal's ionisation energy through the film's faces, as their mean, in eV", "methods_and_checks": ["Single points, in VASP unless another code is named, on r²SCAN+rVV10 structures that the learned potential PET-MAD searched, at 0 K with static nuclei. One-shot HSE06 is HSE06's energy and levels on r²SCAN+rVV10's orbitals, without self-consistency. The crystals' ionisation energies in HSE06, one-shot or self-consistent, against 9 from photoemission on oxides and GaN: 7% off on average (our mark is 10%), and 3 are too large in size; the changes between them are 71% off (mark 50%), and 24 of 27 go the right way. This missed our marks. A search with twice the effort, from another seed, found a lower form, by over 0.02 J/m², in 3 of 34 films with an ending or moved ions that keep their phase. The largest gain was 0.09 J/m², or 8% of their mean surface energy. The records give the forms so found, but a film with no such start may have missed as much. With hydrogen on the faces, the levels depend on which of several nearly tied arrangements is lowest. In 33 of our first 94 watered films with several forms, those within 0.1 eV of each other differed by over 0.5 eV in the vacuum's step, and by up to 1.9 eV, or 30% of an ionisation energy. One-shot gaps are wider than self-consistent ones by 10% in TiO2, 32% in CeO2, and within 5% of them in our other compounds that had both."], "members": [{"member": "n = 1", "r²SCAN+rVV10": 5.6, "one-shot HSE06": 6.29}, {"member": "n = 2", "r²SCAN+rVV10": 4.63, "one-shot HSE06": 5.31}], "agreement": {"margin": 0.05, "one-shot HSE06 against r²SCAN+rVV10": {"on_each_member's_sign": {"agree": 2, "disagree": 0}, "on_each_pair's_order": {"agree": 1, "disagree": 0}, "mean_difference": 0.685, "mean_absolute_difference_as_percent_of_the_mean_size": 13.4, "mean_absolute_difference_in_changes_between_members_as_percent_of_their_mean_size": 1.0}}}, {"quantity": "the energy of the change from the bare film, against free NH3 at 0 K, in eV for each (NH3 taken up)", "methods_and_checks": ["Single points, in VASP unless another code is named, on r²SCAN+rVV10 structures that the learned potential PET-MAD searched, at 0 K with static nuclei. One-shot HSE06 is HSE06's energy and levels on r²SCAN+rVV10's orbitals, without self-consistency. r²SCAN+rVV10's adsorption energies of water, with no vibrations, against 10 heats measured on oxides' powders: 39% off on average (our mark is 25%), and 10 are too large in size; the changes between them are 59% off (mark 50%), and 26 of 33 go the right way. This missed our marks. r²SCAN+rVV10's adsorption energies of water and ammonia, with no vibrations, against 6 from thermal desorption off single faces of TiO2 and MgO: 24% off on average (our mark is 25%), and 5 are too large in size; the changes between them are 40% off (mark 50%), and 6 of 6 go the right way. This met our marks. r²SCAN+rVV10's surface energies with water, against 7 measured on powders: 62% off on average (our mark is 25%), and 0 are too large in size; the changes between them are 92% off (mark 50%), and 13 of 17 go the right way. This missed our marks. A search with twice the effort, from another seed, found a lower form, by over 0.02 J/m², in 3 of 34 films with an ending or moved ions that keep their phase. The largest gain was 0.09 J/m², or 8% of their mean surface energy. The records give the forms so found, but a film with no such start may have missed as much."], "members": [{"member": "n = 1", "r²SCAN+rVV10": -1.522, "r²SCAN": -1.366, "PBEsol": -1.361, "LDA": -1.718, "one-shot HSE06": -1.224}, {"member": "n = 2", "r²SCAN+rVV10": -1.447, "r²SCAN": -1.281, "PBEsol": -1.282, "LDA": -1.656, "one-shot HSE06": -1.134}], "agreement": {"margin": 0.03, "all methods": {"on_each_member's_sign": {"agree": 2, "disagree": 0}, "on_each_pair's_order": {"agree": 1, "disagree": 0}}, "r²SCAN against r²SCAN+rVV10": {"on_each_member's_sign": {"agree": 2, "disagree": 0}, "on_each_pair's_order": {"agree": 1, "disagree": 0}, "mean_difference": 0.161, "mean_absolute_difference_as_percent_of_the_mean_size": 10.8, "mean_absolute_difference_in_changes_between_members_as_percent_of_their_mean_size": 13.3}, "PBEsol against r²SCAN+rVV10": {"on_each_member's_sign": {"agree": 2, "disagree": 0}, "on_each_pair's_order": {"agree": 1, "disagree": 0}, "mean_difference": 0.163, "mean_absolute_difference_as_percent_of_the_mean_size": 11.0, "mean_absolute_difference_in_changes_between_members_as_percent_of_their_mean_size": 5.3}, "LDA against r²SCAN+rVV10": {"on_each_member's_sign": {"agree": 2, "disagree": 0}, "on_each_pair's_order": {"agree": 1, "disagree": 0}, "mean_difference": -0.202, "mean_absolute_difference_as_percent_of_the_mean_size": 13.6, "mean_absolute_difference_in_changes_between_members_as_percent_of_their_mean_size": 17.3}, "one-shot HSE06 against r²SCAN+rVV10": {"on_each_member's_sign": {"agree": 2, "disagree": 0}, "on_each_pair's_order": {"agree": 1, "disagree": 0}, "mean_difference": 0.306, "mean_absolute_difference_as_percent_of_the_mean_size": 20.6, "mean_absolute_difference_in_changes_between_members_as_percent_of_their_mean_size": 20.0}}}, {"quantity": "the mean surface stress, in N/m", "methods_and_checks": ["Single points, in VASP unless another code is named, on r²SCAN+rVV10 structures that the learned potential PET-MAD searched, at 0 K with static nuclei. One-shot HSE06 is HSE06's energy and levels on r²SCAN+rVV10's orbitals, without self-consistency. It hasn't been checked against measurements. A search with twice the effort, from another seed, found a lower form, by over 0.02 J/m², in 3 of 34 films with an ending or moved ions that keep their phase. The largest gain was 0.09 J/m², or 8% of their mean surface energy. The records give the forms so found, but a film with no such start may have missed as much."], "members": [{"member": "n = 1", "r²SCAN+rVV10": 0.17}, {"member": "n = 2", "r²SCAN+rVV10": -0.21}]}]}